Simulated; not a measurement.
{"material": "Fm-3m TaN(100) on Imm2 Cu₂SnTe₃(010)", "family": "joints between two conductors", "design": {"substrate": "Cu2SnTe3", "film": "TaN Fm-3m", "fit": 1}, "method": "One abrupt interface between two stoichiometric slabs in vacuum, at 0 K, with the film strained to the substrate. Indices are on the axes of each space group's standard setting. Each crystal was relaxed beforehand in r²SCAN+rVV10 in VASP. The learned potential PET-MAD ranked its faces and endings, and with D3 chose the arrangement, and but for magnetic metals and some other magnets set the film's thinning and inner displacements and each slab's far face, which DFT holds as they are. r²SCAN+rVV10 in our DFT code (PAW, 480 eV, dipole correction) relaxed up to 6 Å on each side of the interface, and the same atoms of each slab alone, for up to three pairs of endings. The values are those of the pair with the highest work of separation less the cost of its two cuts, which is the potential's less what the bare slabs gain in DFT.", "check_against_measurements": {"summary": "The works were compared with published values for 30 pairs. The 6 pairs of solid elements, whose values rest on estimated surface energies, were 0.27 J/m² off (root mean square), but the 24 of a metal on a carbide, nitride or boride, mostly measured as liquid drops and then raised by 28% (the median by which the solid metals' calculated surface energies exceed their liquids' measured surface tensions), were 1.3 J/m² too high on average, and their differences hardly beat predicting none (1.15 against 1.26 J/m²). The work functions of 41 faces, nearly all of elements, were 0.31 eV off, and 0.11 eV too low on average. Works between other compounds, and the distance, are unchecked. About a fifth of the library was added after this comparison: most of its magnets, ordered alloys and semimetals, every crystal of over 24 atoms, and those with Pr, Nd or a noble gas.", "properties": {"work of separation": {"bar": "missed, with an error in a change of 1.18 J/m², against a bar of 0.45 and 1.44 for predicting no change", "least_change_taken_as_resolved": "1.45 J/m²"}, "contact potential": {"bar": "missed, with an error in a change of 0.41 eV, against a bar of 0.30 and 0.82 for predicting no change", "least_change_taken_as_resolved": "0.45 eV"}}}, "warnings": ["Nothing tests how far the two crystals would react in time, or whether this interface could be grown. Other faces, endings or oxygen contents can give very different values."], "caution": "Some of these results are doubtful; see the notes after them.", "substrate": {"formula": "Cu2SnTe3", "space_group": "Imm2", "lattice_lengths_A": [4.349, 12.919, 6.039], "face": "(010)", "cells_in_the_ending": 1, "outer_planes_before_relaxing": "CuTe, SnTe at 2.3 Å", "on_the_relaxed_bare_face": "each element's outermost atom lies at a depth of 0.0 Å for Te, 0.7 Å for Cu and 2.4 Å for Sn", "bare_work_function_eV": 4.55}, "film": {"formula": "TaN", "space_group": "Fm-3m", "lattice_lengths_A": [4.389, 4.389, 4.389], "face": "(100)", "cells_in_the_ending": 1, "outer_planes_before_relaxing": "TaN, TaN at 2.2 Å", "on_the_relaxed_bare_face": "each element's outermost atom lies at a depth of 0.0 Å for N and 0.4 Å for Ta", "note": "The lattice lengths are the unstrained crystal's, and the bare levels the strained film's.", "bare_work_function_eV": 2.95}, "fit": "8 cells of TaN(100) on 3 of Cu₂SnTe₃(010), with [001] along [100], in 78.8 Å² and 132 atoms; the film is strained by +3.2% and −0.9% in the plane and −0.2% along its normal", "values": {"work_of_separation_J_per_m2": 0.93, "shortest_distance_across_A": 2.83, "contact_potential_eV": -1.6}, "standard_errors": {}, "definitions": {"work_of_separation_J_per_m2": "The energy to part the interface into two relaxed slabs, with the film still strained.", "shortest_distance_across_A": "The shortest distance between an atom of the substrate and one of the film.", "contact_potential_eV": "The film's work function less the substrate's, on the bare faces that join."}, "search": ["the learned potential PET-MAD, with D3's dispersion, relaxed 32 placings, and has a work of separation of 0.96 J/m² for this one", "Cu₂SnTe₃ ends, before relaxing and in one cell of its face, in CuTe, SnTe at 2.3 Å", "TaN ends, before relaxing and in one cell of its face, in TaN, TaN at 2.2 Å"], "other_endings": [], "bonding": "shortest distance across 2.83 Å (Ta–Te, the film's atom first); contacts within 1.17 times their covalent radii and 0.7 Å of both atoms' shortest: Ta–Te 5.1 per nm² at 2.83–3.41 Å, Ta–Cu 3.8 per nm² at 3.06–3.23 Å", "structure": {"cell_A": [[4.349, 0.0, 0.0], [0.0, 18.116, 0.0], [0.0, 0.0, 38.4]], "symbols": "Te Cu Sn Te Cu Te Te Cu Sn Te Cu Te Te Cu Sn Te Cu Te Te Cu Sn Te Cu Te Te Cu Sn Te Cu Te Te Cu Sn Te Cu Te Ta N Ta N Ta N Ta N Ta N Ta N Ta N Ta N Ta N Ta N Ta N Ta N Ta N Ta N Ta N Ta N Ta N Ta N Ta N Ta N Ta N Ta N Ta N Ta N Ta N Ta N Ta N Ta N Ta N Ta N Ta N Ta N Ta N Ta N Ta N Ta N Ta N Ta N Ta N Ta N Ta N Ta N Ta N Ta N Ta N Ta N Ta N Ta N", "substrate_atoms": 36, "positions_from_the_learned_potential_A": [[2.16, 4.52, 6.6], [4.34, 17.66, 7.31], [2.17, 3.2, 9.0], [4.34, 1.37, 9.05], [0.0, 0.0, 11.24], [2.17, 4.7, 11.35], [4.14, 1.75, 13.12], [1.96, 3.07, 13.32], [4.02, 0.23, 15.44], [1.81, 4.3, 15.57], [1.67, 2.81, 17.65], [3.85, 1.56, 17.99], [2.16, 10.56, 6.6], [4.34, 5.58, 7.31], [2.17, 9.24, 9.0], [4.34, 7.4, 9.05], [0.0, 6.04, 11.24], [2.17, 10.74, 11.35], [0.23, 7.62, 13.21], [2.42, 8.98, 13.2], [4.01, 6.28, 15.71], [2.87, 10.32, 15.38], [3.49, 8.59, 17.11], [1.32, 7.71, 18.02], [2.16, 16.6, 6.6], [4.34, 11.62, 7.31], [2.17, 15.28, 9.0], [4.34, 13.44, 9.05], [0.0, 12.08, 11.24], [2.17, 16.78, 11.35], [0.03, 13.64, 13.28], [2.2, 14.97, 13.17], [0.61, 12.28, 15.79], [1.84, 16.55, 15.23], [1.43, 15.51, 17.49], [3.6, 14.41, 17.99], [1.49, 0.32, 31.46], [3.67, 0.33, 31.8], [3.68, 0.53, 29.54], [1.51, 0.54, 29.32], [1.49, 0.36, 27.14], [3.66, 0.34, 27.29], [3.69, 0.61, 25.08], [1.52, 0.25, 24.98], [1.52, 0.59, 22.81], [3.69, 0.28, 22.89], [3.73, 0.59, 20.74], [1.56, 0.38, 20.63], [1.49, 4.85, 31.46], [3.67, 4.86, 31.8], [3.68, 5.06, 29.54], [1.51, 5.06, 29.32], [1.49, 4.89, 27.14], [3.66, 4.87, 27.29], [3.7, 5.14, 25.08], [1.53, 4.77, 24.99], [1.5, 5.12, 22.85], [3.68, 4.8, 22.91], [3.67, 5.1, 20.84], [1.5, 4.93, 20.62], [3.67, 2.59, 31.46], [1.5, 2.6, 31.8], [1.51, 2.79, 29.54], [3.68, 2.8, 29.32], [3.66, 2.63, 27.14], [1.48, 2.6, 27.29], [1.54, 2.55, 25.06], [3.71, 2.92, 25.01], [3.68, 2.56, 22.86], [1.5, 2.9, 22.84], [1.53, 2.63, 20.73], [3.7, 2.85, 20.71], [1.49, 9.38, 31.46], [3.67, 9.39, 31.8], [3.68, 9.59, 29.54], [1.51, 9.59, 29.32], [1.49, 9.42, 27.14], [3.66, 9.4, 27.29], [3.72, 9.68, 25.08], [1.56, 9.3, 25.02], [1.47, 9.65, 22.9], [3.64, 9.33, 22.88], [3.66, 9.66, 20.81], [1.49, 9.5, 20.72], [3.67, 7.12, 31.46], [1.5, 7.13, 31.8], [1.51, 7.32, 29.54], [3.68, 7.33, 29.32], [3.66, 7.16, 27.14], [1.48, 7.13, 27.29], [1.55, 7.07, 25.06], [3.73, 7.46, 25.02], [3.64, 7.1, 22.87], [1.47, 7.43, 22.87], [1.47, 7.14, 20.72], [3.64, 7.32, 20.7], [1.49, 13.91, 31.46], [3.67, 13.92, 31.8], [3.68, 14.12, 29.54], [1.51, 14.12, 29.32], [1.49, 13.95, 27.14], [3.66, 13.92, 27.29], [3.68, 14.21, 25.07], [1.51, 13.84, 25.02], [1.5, 14.2, 22.87], [3.68, 13.88, 22.91], [3.69, 14.12, 20.72], [1.51, 13.96, 20.69], [3.67, 11.65, 31.46], [1.5, 11.66, 31.8], [1.51, 11.85, 29.54], [3.68, 11.86, 29.32], [3.66, 11.69, 27.14], [1.48, 11.66, 27.29], [1.51, 11.61, 25.08], [3.68, 11.99, 25.01], [3.68, 11.66, 22.85], [1.51, 11.98, 22.91], [1.51, 11.68, 20.86], [3.69, 11.84, 20.6], [3.67, 16.18, 31.46], [1.5, 16.18, 31.8], [1.51, 16.38, 29.54], [3.68, 16.39, 29.32], [3.66, 16.22, 27.14], [1.48, 16.19, 27.29], [1.52, 16.15, 25.06], [3.7, 16.52, 25.01], [3.7, 16.17, 22.85], [1.52, 16.5, 22.85], [1.55, 16.19, 20.75], [3.73, 16.39, 20.68]], "relaxed_positions_A": [[2.16, 4.52, 6.6], [4.34, 17.66, 7.31], [2.17, 3.2, 9.0], [4.34, 1.37, 9.05], [0.0, 0.0, 11.24], [2.17, 4.7, 11.35], [4.12, 1.75, 13.07], [1.95, 3.04, 13.29], [3.98, 0.17, 15.33], [1.79, 4.25, 15.54], [1.75, 2.64, 17.51], [3.93, 1.42, 17.9], [2.16, 10.56, 6.6], [4.34, 5.58, 7.31], [2.17, 9.24, 9.0], [4.34, 7.4, 9.05], [0.0, 6.04, 11.24], [2.17, 10.74, 11.35], [0.25, 7.61, 13.26], [2.45, 8.97, 13.21], [4.01, 6.26, 15.76], [2.9, 10.36, 15.38], [3.5, 8.96, 17.43], [1.33, 7.77, 17.88], [2.16, 16.6, 6.6], [4.34, 11.62, 7.31], [2.17, 15.28, 9.0], [4.34, 13.44, 9.05], [0.0, 12.08, 11.24], [2.17, 16.78, 11.35], [0.03, 13.63, 13.29], [2.19, 14.95, 13.16], [0.64, 12.3, 15.81], [1.79, 16.47, 15.23], [1.32, 15.52, 17.56], [3.49, 14.34, 17.84], [1.42, 0.01, 31.31], [3.6, 0.02, 31.65], [3.61, 0.21, 29.39], [1.43, 0.22, 29.17], [1.42, 0.05, 26.99], [3.59, 0.02, 27.15], [3.62, 0.36, 24.96], [1.45, 0.03, 24.83], [1.43, 0.35, 22.64], [3.61, 0.01, 22.76], [3.64, 0.29, 20.61], [1.47, 0.08, 20.48], [1.42, 4.54, 31.31], [3.6, 4.55, 31.65], [3.61, 4.74, 29.39], [1.43, 4.75, 29.17], [1.42, 4.58, 26.99], [3.59, 4.55, 27.15], [3.58, 4.9, 24.96], [1.4, 4.55, 24.85], [1.41, 4.9, 22.68], [3.59, 4.55, 22.76], [3.58, 4.86, 20.7], [1.4, 4.7, 20.46], [3.6, 2.28, 31.31], [1.43, 2.28, 31.65], [1.44, 2.48, 29.39], [3.61, 2.49, 29.17], [3.59, 2.32, 26.99], [1.41, 2.29, 27.15], [1.41, 2.29, 24.88], [3.58, 2.65, 24.87], [3.59, 2.28, 22.72], [1.41, 2.68, 22.72], [1.41, 2.3, 20.64], [3.57, 2.58, 20.58], [1.42, 9.07, 31.31], [3.6, 9.08, 31.65], [3.61, 9.27, 29.39], [1.43, 9.28, 29.17], [1.42, 9.11, 26.99], [3.59, 9.08, 27.15], [3.6, 9.44, 24.95], [1.42, 9.09, 24.89], [1.39, 9.43, 22.74], [3.56, 9.11, 22.75], [3.58, 9.28, 20.64], [1.4, 9.27, 20.58], [3.6, 6.8, 31.31], [1.43, 6.81, 31.65], [1.44, 7.01, 29.39], [3.61, 7.01, 29.17], [3.59, 6.84, 26.99], [1.41, 6.82, 27.15], [1.42, 6.82, 24.91], [3.6, 7.19, 24.87], [3.57, 6.84, 22.7], [1.4, 7.21, 22.76], [1.39, 6.94, 20.62], [3.56, 7.06, 20.51], [1.42, 13.6, 31.31], [3.6, 13.61, 31.65], [3.61, 13.8, 29.39], [1.43, 13.81, 29.17], [1.42, 13.64, 26.99], [3.59, 13.61, 27.15], [3.58, 13.95, 24.95], [1.4, 13.64, 24.84], [1.45, 13.93, 22.65], [3.63, 13.63, 22.78], [3.6, 13.68, 20.59], [1.43, 13.65, 20.45], [3.6, 11.33, 31.31], [1.43, 11.34, 31.65], [1.44, 11.54, 29.39], [3.61, 11.54, 29.17], [3.59, 11.37, 26.99], [1.41, 11.35, 27.15], [1.4, 11.39, 24.92], [3.57, 11.72, 24.85], [3.63, 11.39, 22.67], [1.45, 11.72, 22.75], [1.41, 11.49, 20.7], [3.59, 11.47, 20.37], [3.6, 15.86, 31.31], [1.43, 15.87, 31.65], [1.44, 16.07, 29.39], [3.61, 16.07, 29.17], [3.59, 15.9, 26.99], [1.41, 15.87, 27.15], [1.47, 15.9, 24.89], [3.64, 16.24, 24.88], [3.6, 15.88, 22.72], [1.43, 16.25, 22.71], [1.46, 15.79, 20.61], [3.64, 16.04, 20.58]], "largest_force_eV_per_A": 0.046}, "notes_on_the_results": {"warnings": ["Cu₂SnTe₃ has few states at its Fermi level, which its faces, strain or doping can therefore move, and it's calculated without spin–orbit coupling.", "The joined cell has rearranged, moving an atom of Cu in Cu₂SnTe₃ by 1.4 Å, and another search could end elsewhere."]}, "run_times": ["structure search with the learned potential PET-MAD and D3 (132 atoms): 167 s on 16 vCPUs (AMD EPYC).", "r²SCAN+rVV10 relaxation of a slab in our DFT code, 4 runs (36 to 132 atoms): 41 to 2,072 s each on 16 vCPUs (AMD EPYC, Intel Xeon).", "r²SCAN+rVV10 single point of a slab in our DFT code, 2 runs (96 to 132 atoms): 92 to 540 s each on 60 vCPUs (AMD EPYC, Intel Xeon).", "r²SCAN+rVV10 single point of a slab in our DFT code (36 atoms): 106 s on 16 vCPUs (AMD EPYC)."]}